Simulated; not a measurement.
{"formula": "LiNiPO4", "space_group": "Cmcm", "property": "band gap", "method": {"name": "HSE06, without phonons or spin–orbit coupling", "program": "dft", "known_error": "In our tests on 44 magnetic insulators of 3d metals, HSE06 missed the measured gap, mostly an edge of absorption, by 0.7 eV on average, and was usually too wide."}, "notes": ["Whether the gap is direct is judged in the zone of the magnetic cell, which is twice as large as the crystal's primitive cell and folds its bands.", "Excitations within a partly filled d shell can absorb light far below this gap.", "The remaining notes are on the crystal's structure and ground state.", "The measured crystal that matches it was made under high pressure, and may be only metastable at normal pressure.", "r²SCAN+U can choose the wrong magnetic order, or give one to a crystal that really has none."], "values": {"band_gap_eV": 5.07, "gap_type": "indirect", "least_direct_gap_eV": 5.31, "sizes_of_the_largest_moments_within_atomic_spheres_μB": {"Ni": 1.74}}, "measured": ["Measured on LiNiPO4 (Pnma): optical gap 5.1 eV (powder, main absorption edge in diffuse reflectance).", "Measured on LiNiPO4 (olivine, Pnma): ordered moment 2.2 μB (for Ni)."], "structure": {"cell": {"a": 5.376, "b": 8.143, "c": 6.11}, "sites": [["Li", "4c", 0, 0.3295, 0.25], ["Ni", "4a", 0, 0, 0], ["P", "4c", 0, 0.6491, 0.25], ["O", "8f", 0, 0.2462, 0.5443], ["O", "8g", 0.2308, 0.531, 0.25]], "relaxed_in": "r²SCAN+U (U = 2.4 eV on Ni)", "starting_structure": "a measured one from the Crystallography Open Database"}, "ground_state": {"method": "r²SCAN+U", "program": "dft", "energy_above_hull_meV_per_atom": 0, "band_gap_eV": 3.8, "magnetic_order": "antiferromagnetic"}, "run_times": {"this_property": ["HSE06 single point with band energies (28 atoms, 24 k-points, bands at 5 k-points, spin-polarised): 36 s on 16 vCPUs (AMD EPYC)."]}}